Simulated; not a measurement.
{"formula": "Ti4TaIr", "space_group": "C2/m", "property": "electric field gradients and quadrupole couplings", "method": {"name": "r²SCAN", "program": "dft", "known_error": "These runs use the DFT code's usual PAW data, as the ground state did."}, "notes": ["The gradients are for atoms at rest. Vzz is the tensor's principal value of largest size. A coupling is the size of eQVzz/h, for the isotope's tabulated quadrupole moment Q (Stone, IAEA, INDC(NDS)-0833, 2021). A site's number counts its element's sites in the structure's order.", "Spin–orbit coupling is left out, which can move the gradients at and beside Ta and Ir. In our tests it moved some heavy elements' by next to nothing, and Bi's in Bi₂Se₃ by over half.", "The gradients are those of the magnetic state, whose order, uneven filling of the orbitals or slight distortion can give a site a gradient or an asymmetry that the structure's symmetry forbids. Where it makes a site's atoms differ, the largest is given. An NQR line leaves out the hyperfine field of that order, which would split it."], "caution": "Some of these results are doubtful; see the notes after them.", "values": {"sites": {"Ti1": {"Vzz_1e21_V_per_m2": -1.81, "asymmetry": 0.21, "isotope": "49Ti", "quadrupole_coupling_size_MHz": 10.8, "highest_NQR_line_MHz": 2.31}, "Ti2": {"Vzz_1e21_V_per_m2": 2.08, "asymmetry": 0.38, "isotope": "49Ti", "quadrupole_coupling_size_MHz": 12.4, "highest_NQR_line_MHz": 2.62}, "Ta": {"Vzz_1e21_V_per_m2": 9.96, "asymmetry": 0.38, "isotope": "181Ta", "quadrupole_coupling_size_MHz": 763, "highest_NQR_line_MHz": 161}, "Ir": {"Vzz_1e21_V_per_m2": 6.78, "asymmetry": 0.58, "Vzz_axis": "at 15° to its shortest bond (to Ti)", "isotope": "191Ir", "quadrupole_coupling_size_MHz": 134, "highest_NQR_line_MHz": 70.5}}}, "structure": {"cell": {"a": 9.606, "b": 4.455, "c": 5.565, "beta": 124.82}, "sites": [["Ti", "4i", 0.3185, 0, 0.6685], ["Ti", "4i", 0.3415, 0, 0.1831], ["Ta", "2a", 0, 0, 0], ["Ir", "2c", 0, 0, 0.5]], "relaxed_in": "r²SCAN", "starting_structure": "a calculated one from the Alexandria database"}, "ground_state": {"method": "r²SCAN", "program": "dft", "energy_above_hull_meV_per_atom": 20, "magnetic_order": "antiferromagnetic"}, "notes_on_the_results": {"notes": ["By Löwdin's projections in the DFT code, Ir's d orbitals hold 7.93 electrons, and dxy + dx²−y² − (dxz + dyz)/2 − dz² is −0.01, with z along the axis of Vzz. These counts move charge from anions to cations, so they compare only between sites with like neighbours, and to about 0.03 electron. A positive imbalance makes Vzz more positive, but uneven p orbitals, which aren't counted, often outweigh it.", "The gradient at Ir is less sure than the known error says.", "At Ti1, Ti2 and Ta, a coarser mesh of k-points may change the gradient by up to a quarter, or by 0.04 × 10²¹ V/m² where it is small.", "The remaining notes are on the crystal's structure and ground state.", "DFT often gives a metal weak moments that the real one lacks, so this one's may not be real."]}, "run_times": {"this_property": ["r²SCAN single point with electric field gradients (12 atoms, 896 k-points, spin-polarised): 3.0 min on 16 vCPUs (Intel Xeon).", "r²SCAN single point with electric field gradients on a coarser k-mesh as a check (12 atoms, 450 k-points, spin-polarised): 70 s on 16 vCPUs (Intel Xeon).", "r²SCAN single point (12 atoms, 486 k-points, spin-polarised): 1.8 min on 16 vCPUs (AMD EPYC).", "Together these used 94 vCPU-minutes."]}}